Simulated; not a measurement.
{"formula": "NiIrAsO6", "space_group": "P-31c", "property": "magnetic ground state among collinear orders", "method": {"name": "r²SCAN+U (U = 2.4 eV on Ni)", "program": "The DFT code, and the DFT code for spin–orbit coupling, in r²SCAN's locally collinear form", "known_error": "On oxides and halides with a U in our tests, it told rightly whether a magnet has a net moment or is an antiferromagnet in 158 of 184, missed measured ordered moments by 0.3 μB on average, and gave an order to 10 of 11 that really have none. Its competing phases and elements may have used any of our builds. Put on one zero, their energies agreed within 0.13 meV per atom in nine of ten, but about one magnetic run in fifty ended in another state."}, "notes": ["The moments are spins alone, and a site's is that within a sphere whose radius is about 0.4 of its atom's shortest bond. That holds only a third to three quarters of a 4d or 5d ion's spin.", "The values with spin–orbit coupling rest on a further run, with no atom moved and the spins started along c. All the others leave it out.", "The polarisation is averaged over about 0.1 eV.", "The magnetic orders were compared without spin–orbit coupling, which is strong on Ir, and can change which is lowest."], "caution": "Some of these results are doubtful; see the notes after them.", "structure": {"cell": {"a": 4.964, "c": 8.649}, "sites": [["Ni", "2b", 0, 0, 0], ["Ir", "2c", "1/3", "2/3", 0.25], ["As", "2d", "2/3", "1/3", 0.25], ["O", "12i", 0.0166, 0.3611, 0.6334]], "relaxed_in": "r²SCAN+U (U = 2.4 eV on Ni)", "starting_structure": "a calculated one from the Alexandria database"}, "values": {"magnetic_order": "ferrimagnetic", "kind_of_order_is_decided_in_this_method": true, "net_moment_μB_per_formula_unit": 0.0, "site_moments_μB": {"Ni": 1.7, "Ir": -0.72, "O": -0.11}, "spin_polarisation_at_fermi_level_percent": 100, "whole_band_gap_of_the_insulating_spin_eV": 2.68, "with_spin_orbit": {"sizes_of_spin_moments_μB": {"Ni": 1.71, "Ir": 0.66}, "net_spin_moment_μB_per_formula_unit": 0.2}, "without_it_on_the_same_k_points": {"sizes_of_spin_moments_μB": {"Ni": 1.71, "Ir": 0.73}, "net_spin_moment_μB_per_formula_unit": 0.0}, "list_of_orders": [{"order": "the ground state's order (spins opposed in all of the Ir–Ni pairs at 3.60 Å, none of the Ni–Ni pairs at 4.33 Å and none of the Ir–Ir pairs at 5.19 Å)", "energy_meV_per_magnetic_atom": -39}, {"order": "spins opposed in half of the Ir–Ni pairs at 3.60 Å, all of the Ni–Ni pairs at 4.33 Å and all of the Ir–Ir pairs at 5.19 Å", "energy_meV_per_magnetic_atom": -23}, {"order": "spins opposed in half of the Ir–Ni pairs at 3.60 Å, none of the Ni–Ni pairs at 4.33 Å and all of the Ir–Ir pairs at 5.19 Å", "energy_meV_per_magnetic_atom": -22}, {"order": "parallel spins", "energy_meV_per_magnetic_atom": 0}]}, "ground_state": {"method": "r²SCAN+U", "program": "The DFT code, and the DFT code for spin–orbit coupling, in r²SCAN's locally collinear form", "energy_above_hull_meV_per_atom": 77}, "notes_on_the_results": {"notes": ["By their coarse meshes of k-points, the list's energies can be several meV off.", "Spins are opposed in all of the Ir–Ni pairs at 3.59 Å and in none of the Ni–Ni pairs at 4.32 Å.", "This is the lowest state found from ten collinear starts. The list's distances and energies, per Ni or Ir atom, are from rougher runs with fewer k-points, on the structure relaxed from parallel spins. With the two compared states relaxed and with the full k-points, this state lies 41 meV per Ni or Ir atom below parallel spins. The list leaves out further states, from −21 up.", "The Ir ions lie on a symmetry axis and, by a rough count from the net moment, may have their d level partly filled, and no run started from a Jahn–Teller distortion that alternates from ion to ion. So r²SCAN+U could have missed a gap that needs such a distortion, or an order of the orbitals or charges.", "The electrons with a U may settle in several states, and this is the lowest that a search found in this cell.", "It is a half-metal, with its gap in the spin of the negative moments.", "The crystal comes out as a metal with its U, which suits insulators: a U favours moments, and an order of charges or orbitals that would open a gap can be missed.", "That build's U acts on slightly different orbitals, and its runs started from the ground state's moments, but not from its filling of the orbitals. Of the runs with and without the coupling, the DFT code warned, as it usually does for a metal with a U, that a state with another order of spins, orbitals or charges may be lower and have a gap.", "With spin–orbit coupling, Ir's spin density can point many ways within each atom, and r²SCAN has no unique form for that. The run with it takes the locally collinear form, which follows the spin's direction at each point. The gap and Ir's spin can depend strongly on that choice, and on the code. The projected form, which is the DFT code's default and takes only the spin along one axis, tends to give narrower gaps, and the multicollinear form wider ones. None is known to be the most accurate.", "The integral of the spin density's size, whatever its direction, is 3.47 μB per formula unit with the coupling and 3.67 without it."]}}